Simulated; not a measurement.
{"case": "Er in place of Ni at the interface of NiSi(010) on Si(001)", "method": "The results below are calculated by density functional theory, and not measured. Each follows the name of its functional. The learned potential PET-MAD relaxed 177 starting structures. From its lowest and undistorted sites, r²SCAN in our DFT code (PAW, 500 eV, Gaussian smearing of 0.1 eV) relaxed 19 to 0.02 eV/Å on a shifted 3×3 k-mesh, and gave the listed sites' values on 6×6. The slab has a dipole correction. Its two ends are held, at the distance that PET-MAD's relaxation or else the clean cell gave, unless r²SCAN's stress across it was over 0.3 GPa and so reset that. HSE06, also in our DFT code, ran on the whole cell at r²SCAN's structures. Its value is its difference from r²SCAN on 2×2, added to r²SCAN's. Band edges are the bulk crystal's in the same functional, placed in the cell by the potential at its atoms. For the lower density, only each region's lowest site, and any undistorted rival of a distorted one, were relaxed again by r²SCAN in a wider cell, with spin where they had it and values on 3×3. The meshes leave a change of under about 0.03 eV between the densities unresolved. Er is trivalent, with its 4f shell in the core, and PET-MAD was given Y in its place. A site has spin only where a moment is given. Nothing has spin–orbit coupling.", "check_against_measurements": "This method failed its check against measurements: r²SCAN missed 14 segregation and partition energies at silicides and germanides by 0.46 eV (root mean square), against 0.28 eV for guessing zero, though nearly all of those rest on one study each and about half weren't at equilibrium. Its shifts at the lowest site missed 22 measured changes in the effective barrier, mostly at unknown densities of dopant, by 0.26 eV, against 0.29 eV for guessing no change, and had the right sign for only 11 of the 15 that were 0.1 eV or more. No measurement tested the segregation energy from the semiconductor's interior, which site is lowest, the barriers themselves, or any value in HSE06 or at the lower density.", "numerical_checks": "In 24 cases at contacts, r²SCAN single points in VASP came within 0.08 eV of our DFT code's for one segregation energy each and any shift, and a finer k-mesh moved those by up to 0.04 eV. A longer search found no lower site for that energy but for a form of Se in Si that only a dense sheet can take. A slab thinner by a fifth moved four dopants' energies at one contact by up to 0.07 eV from the semiconductor's interior and 0.13 eV from the metal's.", "limits": "This is one ordered interface at 0 K, with one dopant atom in each cell. It has no steps, dislocations, vacancies, clusters or second phases, which can dominate a real sample, and nothing tests whether so much of the dopant would dissolve.", "interface": "Calculated figures here are r²SCAN's, unless another method is named. NiSi (MnP type, space group Pnma, with a = 5.11, b = 3.35 and c = 5.57 Å before straining) is laid with its (010) face on Si(001), and its [0 0 1] direction along the semiconductor's [1 0 0]. The semiconductor has r²SCAN's own lattice, and the contact is strained to fit it, by −2.2% along that direction and +6.6% across it. This orientation was picked because it fits a small cell, and needn't be the one in which a real film grows. The Si ends in a plane of 4 Si. The next plane has 2 Si, and the one over it 4 Ni and 4 Si. At the interface, 2 Si lie off the contact's own sites, and are counted with it. The bonds from the semiconductor to the contact, up to 1.2 times the sum of the covalent radii, are 6 Si–Ni of 2.38 to 2.42 Å and 4 Si–Si of 2.37 to 2.39 Å. The slab has 29 Å of the semiconductor under 16 Å of the contact. The contact's far face is held on the strained crystal's sites, and is bare. Hydrogen closes every bond of the semiconductor's far face. The learned potential PET-MAD searched over where each crystal ends and how the two lie, with single atoms of Ni and Si added or removed, and r²SCAN relaxed 10 of its lowest structures. The lowest of those was taken. Short anneals with that potential then found no lower arrangement of the same atoms. The search may have missed a lower structure, and kept only abrupt ones, so any mixing or further reaction of the two crystals is left out. The structure wasn't compared with a measured one.", "definitions": "The segregation energy is that of the cell with Er on the lowest site found at the interface, less that with it on the lowest found in one side's interior, both in place of Ni. It is negative where the dopant prefers the interface, which reaches from about 3.8 Å under the boundary to 4.1 Å over it. The boundary is the height at which Si, below, meets NiSi. The energies in sites count from that lowest site at the interface. Every cell is neutral and has one dopant, so in an interior too the dopants form a sheet. Its carriers can pass to the other side, 1 to 2 nm away, so that reference isn't a bulk crystal's at a set Fermi level. The shift is the doped cell's barrier for electrons less the clean cell's, from the electrostatic potential at the deep atoms of each side, so that it includes any band bending in the first 1 to 2 nm. The barrier for holes changes by as much the other way. A barrier lies between the Fermi level and a band edge of bulk Si, and is negative where the Fermi level is in that band. Er was also tried in place of Si or as an interstitial, with DFT only where the potential put that near the lowest. Sites that replace different atoms are compared at the chemical potentials that the crystals Si and NiSi set.", "warnings": ["HSE06 had a coarse k-mesh here, on which other contacts' shifts were up to about 0.1 eV off.", "Some of these results are doubtful; see the notes after them."], "dopant_density_in_1e14_per_cm2": 1.69, "segregation_energy_eV": {"from the interior of NiSi": {"r2SCAN": -2.06, "HSE06": -2.11}}, "electron_barrier_shift_eV": {"r2SCAN": -0.17, "HSE06": -0.23}, "lowest_site_at_the_interface": {"relaxed_in": "r2SCAN", "place": "the second atomic layer of NiSi", "sort": "in place of Ni", "height_over_the_boundary_A": 1.3, "neighbours": "9 Si at 2.70 to 3.12 Å and 5 Ni at 2.87 to 3.57 Å", "replaces_atom": 90, "moved_off_that_site_A": 0.9, "largest_move_of_another_atom_A": 1.2}, "barriers_eV": {"r2SCAN": {"clean": {"for electrons": 0.51, "for holes": 0.27}, "doped": {"for electrons": 0.34, "for holes": 0.44}}, "HSE06": {"clean": {"for electrons": 0.69, "for holes": 0.46}, "doped": {"for electrons": 0.46, "for holes": 0.69}}}, "at_a_lower_density_in_r2SCAN": {"dopant_density_in_1e14_per_cm2": 0.84, "segregation_energy_eV": {"from the interior of NiSi": -1.88}, "electron_barrier_shift_eV": -0.06, "neighbours_at_the_interface": "9 Si at 2.66 to 3.08 Å and 5 Ni at 2.84 to 3.53 Å"}, "over_all_sorts_of_site_in_r2SCAN": {"lowest_sort": {"at the interface": "in place of Si", "inside Si": "as an interstitial", "inside NiSi": "in place of Si"}, "segregation_energy_eV": {"from the interior of Si": -3.8, "from the interior of NiSi": -1.17}, "electron_barrier_shift_eV": 0.06}, "sites": [{"relaxed_in": "r2SCAN", "place": "the interior of Si", "sort": "as an interstitial", "height_over_the_boundary_A": -15.3, "neighbours": "10 Si at 2.57 to 2.87 Å", "counts_as_the_interface": false, "energy_eV": {"r2SCAN": 3.13}, "raises_the_upper_ends_levels_against_the_lowers_by_eV": {"r2SCAN": 0.42}}, {"relaxed_in": "r2SCAN", "place": "the second atomic layer of NiSi", "sort": "in place of Si", "height_over_the_boundary_A": 0.9, "neighbours": "5 Ni at 2.80 to 2.99 Å and 11 Si at 3.02 to 3.35 Å", "replaces_atom": 94, "moved_off_that_site_A": 1.0, "largest_move_of_another_atom_A": 1.6, "counts_as_the_interface": true, "energy_eV": {"r2SCAN": -0.54}, "electron_barrier_shift_eV": {"r2SCAN": -0.17}}, {"relaxed_in": "r2SCAN", "place": "the second atomic layer of NiSi", "sort": "in place of Ni", "height_over_the_boundary_A": 1.0, "neighbours": "7 Si at 2.73 to 3.12 Å and 3 Ni at 2.81 to 3.33 Å", "replaces_atom": 87, "moved_off_that_site_A": 0.6, "largest_move_of_another_atom_A": 0.8, "counts_as_the_interface": true, "energy_eV": {"r2SCAN": 0.33}, "electron_barrier_shift_eV": {"r2SCAN": -0.09}}, {"relaxed_in": "r2SCAN", "place": "the second atomic layer of NiSi", "sort": "in place of Ni", "height_over_the_boundary_A": 1.3, "neighbours": "9 Si at 2.70 to 3.12 Å and 5 Ni at 2.87 to 3.57 Å", "replaces_atom": 90, "moved_off_that_site_A": 0.9, "largest_move_of_another_atom_A": 1.2, "counts_as_the_interface": true, "energy_eV": {"r2SCAN": 0.0, "HSE06": 0.0}, "electron_barrier_shift_eV": {"r2SCAN": -0.17, "HSE06": -0.23}}, {"relaxed_in": "r2SCAN", "place": "the third atomic layer of NiSi", "sort": "in place of Ni", "height_over_the_boundary_A": 2.5, "neighbours": "9 Si at 2.79 to 3.27 Å and 5 Ni at 2.97 to 3.36 Å", "replaces_atom": 89, "moved_off_that_site_A": 0.7, "largest_move_of_another_atom_A": 1.3, "counts_as_the_interface": true, "energy_eV": {"r2SCAN": 1.06}, "electron_barrier_shift_eV": {"r2SCAN": 0.09}}, {"relaxed_in": "r2SCAN", "place": "the third atomic layer of NiSi", "sort": "in place of Si", "height_over_the_boundary_A": 2.9, "neighbours": "7 Ni at 2.66 to 3.30 Å and 12 Si at 2.77 to 3.38 Å", "replaces_atom": 93, "moved_off_that_site_A": 0.4, "largest_move_of_another_atom_A": 1.1, "counts_as_the_interface": true, "energy_eV": {"r2SCAN": -0.66, "HSE06": -0.6}, "electron_barrier_shift_eV": {"r2SCAN": 0.06, "HSE06": 0.07}}, {"relaxed_in": "r2SCAN", "place": "the interior of NiSi", "sort": "in place of Ni", "height_over_the_boundary_A": 8.0, "neighbours": "6 Si at 2.63 to 2.87 Å and 8 Ni at 2.69 to 3.36 Å", "replaces_atom": 131, "moved_off_that_site_A": 0.6, "largest_move_of_another_atom_A": 1.0, "counts_as_the_interface": false, "energy_eV": {"r2SCAN": 2.06, "HSE06": 2.11}}, {"relaxed_in": "r2SCAN", "place": "the interior of NiSi", "sort": "in place of Si", "height_over_the_boundary_A": 8.1, "neighbours": "7 Ni at 2.60 to 3.10 Å and 10 Si at 2.90 to 3.29 Å", "replaces_atom": 135, "counts_as_the_interface": false, "energy_eV": {"r2SCAN": 0.65}}, {"relaxed_in": "r2SCAN", "place": "the interior of NiSi", "sort": "in place of Si", "height_over_the_boundary_A": 8.1, "neighbours": "7 Ni at 2.61 to 3.10 Å and 10 Si at 2.89 to 3.28 Å", "replaces_atom": 138, "counts_as_the_interface": false, "energy_eV": {"r2SCAN": 0.51}}], "change_in_an_electrons_potential_energy": {"about": "In r²SCAN, with the dopant on that lowest site: the median over the other atoms in slices of 4 Å, against the deep atoms of Si.", "height_over_the_boundary_A": [-29, -26, -22, -18, -14, -10, -6, -2, 2, 6, 10, 14, 16], "eV": [0.0, 0.0, 0.0, 0.0, 0.0, 0.0, -0.01, 0.0, 0.23, 0.17, 0.17, 0.16, 0.17]}, "structures": {"about": "Cartesian positions in Å, both relaxed in r²SCAN. The doped one has the lowest site at the interface, and began from PET-MAD's relaxed structure. Atoms count from 1.", "cell": [[7.6993, 0.0, 0.0], [0.0, 7.6993, 0.0], [0.0, 0.0, 59.3897]], "boundary_z": 36.74, "held_atoms": [1, 2, 9, 10, 17, 18, 25, 26, 33, 34, 35, 36, 37, 38, 39, 40, 147, 148, 149, 150, 151, 152, 153, 154, 171, 172, 173, 174, 175, 176, 177, 178], "clean": ["Si 3.556 3.858 7.799", "Si 3.904 5.784 9.083", "Si 5.825 1.932 10.444", "Si 5.786 3.856 11.804", "Si 0.011 0.006 13.166", "Si 0.012 1.930 14.528", "Si 1.937 5.778 15.891", "Si 1.935 0.003 17.253", "Si 3.557 0.009 7.796", "Si 3.905 1.933 9.083", "Si 5.825 5.782 10.444", "Si 5.786 0.007 11.805", "Si 0.011 3.855 13.166", "Si 0.012 5.779 14.528", "Si 1.937 1.929 15.890", "Si 1.935 3.853 17.253", "Si 7.407 3.858 7.796", "Si 0.055 5.782 9.083", "Si 1.975 1.932 10.444", "Si 1.937 3.856 11.805", "Si 3.861 0.006 13.166", "Si 3.862 1.930 14.528", "Si 5.786 5.778 15.890", "Si 5.784 0.003 17.253", "Si 7.406 0.008 7.799", "Si 0.055 1.934 9.083", "Si 1.975 5.782 10.444", "Si 1.936 0.007 11.805", "Si 3.861 3.855 13.166", "Si 3.862 5.780 14.528", "Si 5.786 1.929 15.891", "Si 5.784 3.853 17.253", "H 2.082 3.857 7.602", "H 4.118 3.859 6.424", "H 2.084 0.009 7.591", "H 4.127 0.008 6.425", "H 0.279 3.859 6.425", "H 5.935 3.858 7.588", "H 5.932 0.008 7.600", "H 0.270 0.008 6.425", "Si 3.859 3.852 18.615", "Si 3.857 5.776 19.977", "Si 5.782 1.925 21.340", "Si 5.781 3.850 22.701", "Si 0.006 -0.002 24.063", "Si 0.001 1.922 25.426", "Si 1.928 5.769 26.794", "Si 1.928 0.003 28.147", "Si 3.855 3.844 29.509", "Si 3.859 0.002 18.615", "Si 3.858 1.926 19.977", "Si 5.782 5.775 21.338", "Si 5.780 -0.001 22.702", "Si 0.005 3.848 24.064", "Si 0.007 5.772 25.425", "Si 1.929 1.922 26.781", "Si 1.926 3.838 28.152", "Si 3.848 -0.007 29.513", "Si 0.009 3.852 18.615", "Si 0.008 5.776 19.977", "Si 1.932 1.925 21.338", "Si 1.931 3.848 22.702", "Si 3.855 -0.002 24.064", "Si 3.857 1.923 25.425", "Si 5.779 5.772 26.781", "Si 5.776 7.688 28.152", "Si -0.002 3.842 29.513", "Si 0.010 0.002 18.615", "Si 0.008 1.926 19.977", "Si 1.932 5.774 21.340", "Si 1.931 0.001 22.701", "Si 3.856 3.848 24.063", "Si 3.851 5.772 25.426", "Si 5.778 1.919 26.794", "Si 5.778 3.852 28.147", "Si 0.005 -0.005 29.509", "Si 3.829 5.765 30.875", "Si 5.771 1.904 32.279", "Si 5.777 3.892 33.576", "Si 0.016 0.007 34.948", "Si 7.343 1.905 36.366", "Si 3.870 1.921 30.871", "Si 5.776 5.771 32.189", "Si 5.762 7.633 33.616", "Si 7.671 3.826 34.983", "Si 0.278 5.784 36.328", "Ni 5.711 1.511 38.063", "Ni 5.641 5.404 40.013", "Ni 7.067 2.993 39.952", "Ni 7.149 6.713 38.418", "Si 4.907 7.123 38.496", "Si 7.265 0.743 39.878", "Si 0.269 5.192 39.936", "Si 5.413 3.681 38.493", "Ni 5.702 1.501 41.604", "Ni 5.645 5.414 43.167", "Ni 7.077 2.988 43.218", "Ni 7.123 6.811 41.546", "Si 4.842 7.041 41.595", "Si 7.313 0.703 43.198", "Si 0.212 5.178 43.202", "Si 5.453 3.766 41.587", "Si 5.757 5.413 37.058", "Si 7.679 1.916 30.875", "Si 1.922 5.754 32.279", "Si 1.927 0.042 33.577", "Si 3.866 3.857 34.947", "Si 3.494 5.755 36.365", "Si 0.021 5.770 30.871", "Si 1.927 1.921 32.189", "Si 1.912 3.784 33.616", "Si 3.821 7.676 34.983", "Si 4.127 1.934 36.328", "Ni 1.861 5.361 38.063", "Ni 1.791 1.555 40.013", "Ni 3.217 6.843 39.952", "Ni 3.299 2.863 38.418", "Si 1.058 3.274 38.496", "Si 3.416 4.592 39.878", "Si 4.119 1.342 39.936", "Si 1.563 7.531 38.493", "Ni 1.852 5.351 41.604", "Ni 1.795 1.564 43.167", "Ni 3.227 6.838 43.218", "Ni 3.274 2.961 41.546", "Si 0.992 3.191 41.595", "Si 3.464 4.552 43.198", "Si 4.061 1.329 43.202", "Si 1.604 7.615 41.587", "Si 1.907 1.563 37.058", "Ni 1.836 5.368 44.813", "Ni 1.794 1.559 46.457", "Ni 3.224 6.838 46.417", "Ni 3.272 2.939 44.824", "Si 1.011 3.174 44.820", "Si 3.465 4.565 46.432", "Si 4.068 1.321 46.430", "Si 1.603 7.654 44.816", "Ni 1.843 5.353 48.039", "Ni 1.795 1.554 49.633", "Ni 3.222 6.834 49.646", "Ni 3.274 2.944 48.051", "Si 0.991 3.185 48.040", "Si 3.461 4.565 49.681", "Si 4.069 1.315 49.676", "Si 1.602 7.620 48.042", "Ni 1.846 5.352 51.273", "Ni 1.801 1.547 52.890", "Ni 3.231 6.826 52.890", "Ni 3.276 2.932 51.273", "Si 1.002 3.167 51.273", "Si 3.466 4.553 52.890", "Si 4.075 1.312 52.890", "Si 1.611 7.626 51.273", "Ni 5.685 1.518 44.813", "Ni 5.644 5.409 46.457", "Ni 7.074 2.988 46.417", "Ni 7.122 6.789 44.824", "Si 4.860 7.024 44.820", "Si 7.315 0.715 46.432", "Si 0.219 5.170 46.430", "Si 5.453 3.804 44.816", "Ni 5.693 1.503 48.039", "Ni 5.645 5.404 49.633", "Ni 7.072 2.984 49.646", "Ni 7.124 6.794 48.051", "Si 4.840 7.035 48.040", "Si 7.311 0.716 49.681", "Si 0.220 5.164 49.676", "Si 5.452 3.770 48.042", "Ni 5.695 1.502 51.273", "Ni 5.651 5.397 52.890", "Ni 7.080 2.977 52.890", "Ni 7.125 6.782 51.273", "Si 4.851 7.017 51.273", "Si 7.315 0.703 52.890", "Si 0.225 5.162 52.890", "Si 5.460 3.776 51.273"], "doped": ["Si 3.556 3.858 7.616", "Si 3.904 5.784 8.900", "Si 5.823 1.907 10.262", "Si 5.777 3.825 11.624", "Si 0.000 -0.045 12.988", "Si -0.004 1.873 14.351", "Si 1.918 5.701 15.714", "Si 1.911 -0.080 17.078", "Si 3.557 0.009 7.613", "Si 3.905 1.933 8.900", "Si 5.823 5.757 10.262", "Si 5.777 -0.024 11.624", "Si 0.000 3.805 12.987", "Si -0.004 5.722 14.351", "Si 1.918 1.852 15.715", "Si 1.911 3.770 17.079", "Si 7.407 3.858 7.613", "Si 0.055 5.782 8.900", "Si 1.973 1.907 10.261", "Si 1.928 3.825 11.624", "Si 3.850 -0.045 12.987", "Si 3.846 1.873 14.351", "Si 5.768 5.701 15.714", "Si 5.761 -0.080 17.078", "Si 7.406 0.008 7.615", "Si 0.055 1.934 8.899", "Si 1.973 5.757 10.262", "Si 1.927 -0.024 11.624", "Si 3.850 3.804 12.987", "Si 3.846 5.722 14.351", "Si 5.768 1.852 15.715", "Si 5.761 3.770 17.079", "H 2.082 3.857 7.418", "H 4.118 3.859 6.241", "H 2.084 0.009 7.407", "H 4.127 0.008 6.241", "H 0.279 3.859 6.242", "H 5.935 3.858 7.405", "H 5.932 0.008 7.416", "H 0.270 0.008 6.241", "Si 3.834 3.749 18.443", "Si 3.827 5.668 19.807", "Si 5.749 1.795 21.169", "Si 5.742 3.714 22.531", "Si -0.035 -0.155 23.901", "Si -0.044 1.765 25.265", "Si 1.879 5.586 26.624", "Si 1.871 -0.189 27.975", "Si 3.796 3.641 29.367", "Si 3.834 -0.101 18.442", "Si 3.827 1.816 19.805", "Si 5.750 5.647 21.170", "Si 5.743 -0.135 22.536", "Si -0.035 3.692 23.894", "Si -0.041 5.608 25.258", "Si 1.883 1.746 26.622", "Si 1.875 3.657 27.997", "Si 3.790 -0.225 29.336", "Si -0.016 3.749 18.443", "Si -0.022 5.668 19.807", "Si 1.900 1.796 21.169", "Si 1.893 3.713 22.533", "Si 3.816 -0.154 23.901", "Si 3.813 1.766 25.265", "Si 5.731 5.589 26.619", "Si 5.724 7.501 27.985", "Si -0.049 3.651 29.368", "Si -0.016 -0.101 18.442", "Si -0.023 1.817 19.806", "Si 1.900 5.647 21.173", "Si 1.893 -0.133 22.537", "Si 3.816 3.694 23.896", "Si 3.806 5.610 25.260", "Si 5.732 1.747 26.638", "Si 5.726 3.672 28.002", "Si -0.050 -0.208 29.344", "Si 3.775 5.566 30.731", "Si 5.695 1.648 32.089", "Si 5.655 3.620 33.368", "Si -0.061 -0.285 34.859", "Si 7.355 1.738 36.272", "Si 3.795 1.684 30.697", "Si 5.723 5.558 32.051", "Si 5.700 7.418 33.491", "Si 7.581 3.480 34.687", "Si 0.129 5.297 36.090", "Ni 5.699 1.661 38.027", "Ni 5.679 5.535 39.822", "Ni 6.920 3.135 40.019", "Er 7.638 7.247 37.970", "Si 4.895 7.320 38.491", "Si 7.147 0.939 40.226", "Si 0.375 5.115 39.854", "Si 5.276 3.757 38.517", "Ni 5.627 1.717 41.728", "Ni 5.678 5.476 43.209", "Ni 7.101 3.038 43.224", "Ni 7.258 6.688 41.472", "Si 5.067 7.150 41.654", "Si 7.315 0.698 43.151", "Si 0.233 5.191 43.219", "Si 5.363 3.977 41.547", "Si 5.652 5.466 37.087", "Si 7.619 1.704 30.711", "Si 1.870 5.567 32.148", "Si 1.877 -0.166 33.504", "Si 3.780 3.607 34.790", "Si 3.499 5.510 36.175", "Si -0.030 5.579 30.730", "Si 1.860 1.672 32.034", "Si 1.869 3.552 33.418", "Si 3.794 7.512 34.899", "Si 4.103 1.791 36.274", "Ni 1.725 5.001 37.758", "Ni 1.769 1.267 39.715", "Ni 3.384 6.914 40.256", "Ni 3.227 2.846 38.419", "Si 0.850 3.050 38.461", "Si 3.253 4.679 39.792", "Si 4.123 1.441 40.023", "Si 2.658 6.978 38.118", "Ni 1.869 5.329 41.612", "Ni 1.763 1.601 43.181", "Ni 3.259 6.889 43.115", "Ni 3.228 3.012 41.513", "Si 0.974 3.168 41.529", "Si 3.482 4.591 43.204", "Si 3.994 1.414 43.238", "Si 1.633 7.644 41.554", "Si 1.971 1.351 37.178", "Ni 1.856 5.413 44.800", "Ni 1.806 1.581 46.451", "Ni 3.225 6.871 46.435", "Ni 3.273 2.989 44.855", "Si 1.010 3.211 44.826", "Si 3.469 4.612 46.445", "Si 4.090 1.341 46.412", "Si 1.618 7.679 44.804", "Ni 1.839 5.375 48.048", "Ni 1.797 1.568 49.635", "Ni 3.225 6.843 49.643", "Ni 3.282 2.962 48.032", "Si 0.996 3.204 48.037", "Si 3.462 4.568 49.679", "Si 4.069 1.330 49.674", "Si 1.603 7.646 48.043", "Ni 1.846 5.352 51.273", "Ni 1.801 1.547 52.890", "Ni 3.231 6.826 52.890", "Ni 3.276 2.932 51.273", "Si 1.002 3.167 51.273", "Si 3.466 4.553 52.890", "Si 4.075 1.312 52.890", "Si 1.611 7.626 51.273", "Ni 5.694 1.542 44.768", "Ni 5.649 5.441 46.449", "Ni 7.073 3.017 46.418", "Ni 7.127 6.834 44.833", "Si 4.838 7.055 44.803", "Si 7.317 0.753 46.430", "Si 0.230 5.199 46.421", "Si 5.458 3.830 44.813", "Ni 5.696 1.522 48.043", "Ni 5.648 5.414 49.638", "Ni 7.074 2.994 49.644", "Ni 7.128 6.815 48.041", "Si 4.849 7.056 48.045", "Si 7.312 0.722 49.683", "Si 0.218 5.178 49.678", "Si 5.458 3.795 48.038", "Ni 5.695 1.502 51.273", "Ni 5.651 5.397 52.890", "Ni 7.080 2.977 52.890", "Ni 7.125 6.782 51.273", "Si 4.851 7.017 51.273", "Si 7.315 0.703 52.890", "Si 0.225 5.162 52.890", "Si 5.460 3.776 51.273"]}, "notes_on_the_results": {"warnings": ["At the interface r²SCAN puts Er 0.66 eV lower in place of Si, so the main values aren't those of its lowest site.", "The cell is so narrow that on a main site, in r²SCAN, Er presses one of its neighbours to 2.29 Å from one of its copy's, against 3.37 Å in the clean cell. So the results may be far from a lone dopant's.", "Inside NiSi, r²SCAN puts Er 1.56 eV lower in place of Si, so the main value from there isn't counted from its lowest site.", "In r²SCAN the segregation energy from NiSi changes by +0.18 eV at the lower density, so the main value isn't a lone dopant's."]}, "run_times": ["r²SCAN relaxation in our DFT code, 38 runs (178 to 356 atoms): 141 to 793 s each on 16 vCPUs (AMD EPYC, Intel Xeon).", "search of the dopant's sites with the learned potential PET-MAD (178 atoms): 1,170 s on 16 vCPUs (AMD EPYC).", "r²SCAN single point in our DFT code, 19 runs (2 to 179 atoms): 3 to 730 s each on 16 vCPUs (AMD EPYC).", "HSE06 single point in our DFT code, 4 runs (178 atoms): 3,245 to 12,158 s each on 60 vCPUs (Intel Xeon).", "HSE06 single point in our DFT code (2 atoms): 7 s on 16 vCPUs (AMD EPYC).", "HSE06 single point in our DFT code (8 atoms): 61 s on 16 vCPUs (AMD EPYC).", "r²SCAN relaxation in our DFT code, 2 runs (356 atoms): 392 to 463 s each on 32 vCPUs (AMD EPYC).", "r²SCAN single point in our DFT code, 3 runs (356 atoms): 265 to 451 s each on 32 vCPUs (AMD EPYC).", "r²SCAN band edges of a bulk crystal in our DFT code, 2 runs (2 atoms): 5 s each on 16 vCPUs (AMD EPYC).", "HSE06 single point in our DFT code (178 atoms): 808 s on 60 vCPUs (Intel Xeon).", "HSE06 band edges of a bulk crystal in our DFT code (2 atoms): 7 s on 16 vCPUs (AMD EPYC).", "HSE06 single point in our DFT code (178 atoms): 417 s on 32 vCPUs (AMD EPYC)."]}